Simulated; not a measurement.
{"formula": "BaAg2SiSeS3", "space_group": "Cm", "property": "lattice thermal conductivity", "of": {"temperature_K": 600}, "method": {"name": "the phonons' Boltzmann equation by relaxation times, with three-phonon and isotope scattering, and wave-like tunnelling between branches, on forces from r²SCAN", "program": "The DFT code and phono3py 4.13, with our own scripts for the force constants", "known_error": "In our tests near 300 K, some in PBEsol, crystals that were too anharmonic for this method or had imaginary modes came out at 0.3 to 4 times the measured value."}, "notes": ["Se and S are ordered here on sites with like surroundings, over which a real sample may mix them at random. The conductivity is the ordered model's. Scattering by disorder is left out, so the disordered alloy's may be several times lower, above all where it mixes unlike masses.", "Wavevectors q are in the reciprocal axes of the conventional cell.", "The remaining notes are on the crystal's structure and ground state.", "r²SCAN puts Cu's and Ag's filled d levels too high, so such a compound's gap is typically 0.6 to 1.1 eV too narrow, and can close."], "caution": "Some of these results are doubtful; see the notes after them.", "structure": {"cell": {"a": 8.16, "b": 9.604, "c": 6.309, "beta": 129.42}, "sites": [["Ag", "4b", 0, 0.2435, 0], ["Ba", "2a", 0.4983, 0, 0.4867], ["Si", "2a", 0.0175, 0, 0.5126], ["Se", "2a", 0.6711, 0, 0.1231], ["S", "2a", 0.0391, 0, 0.8673], ["S", "4b", 0.16, 0.1837, 0.5062]], "relaxed_in": "r²SCAN", "starting_structure": "a calculated one from the Open Quantum Materials Database"}, "values": {"conductivity_W_per_m_K": null}, "ground_state": {"method": "r²SCAN", "program": "dft", "energy_above_hull_meV_per_atom": 7, "magnetic_order": "none"}, "notes_on_the_results": {"notes": ["The conductivity isn't settled, since the fitted force constants give imaginary phonons, among them a long sound wave of 5i cm⁻¹ at q = (0, 1/7, 0) (in the Brillouin zone of Cm), with 67% of its kinetic energy on Ag and 14% on Ba, which may be the fit's error or a real instability.", "With the imaginary modes simply left out, phono3py gives 0.44 W/(m K) at 600 K, as a mean over directions, with principal values from 0.30 to 0.52. That is by relaxation times and tunnelling, and without four-phonon scattering. It may be far off, and counts as no value. In our test in DFT, five real crystals with modes of up to 110i cm⁻¹ came out at 0.3 to 1.9 times their measured conductivities.", "In its harmonic spectrum, by frozen waves, a mode at Γ or on the zone's boundary is too soft, beside the calculation's noise, to be sure of its frequency or that it's real."]}, "run_times": {"this_property": ["Drawing of randomly displaced supercells: 1 s on 4 vCPUs (AMD EPYC).", "r²SCAN single point, 100 runs: from 6 s (32 atoms, 12 k-points) to 19 s (40 atoms, 12 k-points) on 16 vCPUs (AMD EPYC), summing to 18 min.", "r²SCAN single point, 82 runs: from 10 s (24 atoms, 9 k-points) to 26 s (32 atoms, 9 k-points) on 4 vCPUs (AMD EPYC), summing to 23 min.", "r²SCAN DFPT permittivity and Born charges with their ground state (8 atoms, 72 k-points, further k-points of its own for the field's response): 38 s on 16 vCPUs (AMD EPYC).", "phono3py, harmonic phonons, after a fit of force constants to given forces (8 atoms, 1,386 q-points): 75 s on 16 vCPUs (Intel Xeon).", "phono3py, phonon Boltzmann transport by relaxation times with three-phonon scattering, after a fit of force constants to given forces (8 atoms, 1,386 q-points): 3.8 min on 16 vCPUs (Intel Xeon).", "Together these used 7.8 vCPU-hours."]}}